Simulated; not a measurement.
{"formula": "Ga4Al2O9", "space_group": "P-3c1", "property": "orbital make-up of the electronic states", "method": {"name": "r²SCAN, with Löwdin's projections of the states", "program": "our DFT code", "known_error": "In our tests on 61 crystals, our DFT code and VASP agreed within 0.05 eV on a centre and 1 point on a share nine times in ten, but another choice of orbitals often changes a share by 10 to 60% of itself, and typically moves a centre by 0.1 eV, or by 0.3 for an early metal's d and 0.7 for a metal's p."}, "notes": ["Our DFT code projects the states on free atoms' orbitals, made orthogonal by Löwdin's method, and our own script averages over energy, so counts and shares are approximate.", "A shell's centre is the mean energy of the middle 80% of its filled states, over all its element's atoms, and its marks are the means around their 10% and 90% points. Its count includes its share of the bonds, so a formally empty shell has one too.", "What a shell has below the lowest energy that is counted, as in the 2s bands of N, O and F, is left out, so its count can be short.", "Energies are from the valence-band top, and states are counted down to −12 eV, or −17 for Ga 4s. A shell may have gaps between its marks, so its centre is a mean and needn't be a level. Weight in a distant band can pull a mark far out, and the centre too.", "The shares of the highest filled and the lowest empty state are means over any states that are degenerate with them. Those within 0.3 eV can differ, since a flatter band nearby can outweigh that state.", "The remaining notes are on the crystal's structure and ground state.", "The gap in r²SCAN is typically 20 to 30% too narrow, by our tests."], "caution": "Some of these results are doubtful; see the notes after them.", "structure": {"cell": {"a": 4.91, "c": 13.298}, "sites": [["Ga", "4d", "1/3", "2/3", 0.0228], ["Ga", "4d", "1/3", "2/3", 0.3121], ["Al", "4c", 0, 0, 0.1482], ["O", "6f", 0.2948, 0, 0.25], ["O", "12g", 0.0287, 0.3517, 0.9153]], "relaxed_in": "r²SCAN", "starting_structure": "a calculated one from the Alexandria database"}, "values": {"filled_shells": {"Ga 4s": {"electrons_per_atom": 0.5, "centre_eV": -5.58, "lower_mark_eV": -6.7, "upper_mark_eV": -2.6}, "Ga 4p": {"electrons_per_atom": 0.7, "centre_eV": -3.51, "lower_mark_eV": -5.7, "upper_mark_eV": -1.3}, "Al 3p": {"electrons_per_atom": 0.6, "centre_eV": -3.44, "lower_mark_eV": -5.7, "upper_mark_eV": -1.3}, "O 2p": {"electrons_per_atom": 5.0, "centre_eV": -2.33, "lower_mark_eV": -5.6, "upper_mark_eV": -0.4}}, "shares_within_0.3_eV_of_the_valence_band_top_percent": {"O 2p": 96, "Ga 4p": 1, "the rest": 3}, "shares_within_0.3_eV_of_the_conduction_band_bottom_percent": {"Ga 4s": 45, "O 2p": 6, "Ga 4p": 2, "Al 3p": 1, "the rest": 46}, "shares_of_the_highest_filled_state_percent": {"O 2p": 98, "the rest": 2}, "shares_of_the_lowest_empty_state_percent": {"Ga 4s": 48, "O 2p": 3, "the rest": 49}}, "ground_state": {"method": "r²SCAN", "program": "our DFT code", "energy_above_hull_meV_per_atom": 20, "magnetic_order": "none"}, "notes_on_the_results": {"notes": ["The rest of the states lies in shells that aren't named, such as most elements' outer s, or in no orbital, as between the atoms. At the conduction-band bottom it is so large that the named shells are a poor description."]}, "run_times": {"this_property": ["Our DFT code, r²SCAN single point with density of states (30 atoms, 108 k-points, 845-point k-mesh for the density of states): 24 s on 16 vCPUs (AMD EPYC)."]}}